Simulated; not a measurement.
{"formula": "Fe4AuAl5", "space_group": "P4/mmm", "property": "relaxed structure and formation energy", "method": {"name": "r²SCAN", "program": "dft", "known_error": "On magnetic metals in our tests, it missed measured formation enthalpies by 0.08 eV per atom and volumes by 2% on average. Its competing phases and elements may have used any of our builds. Put on one zero, their energies agreed within 0.13 meV per atom in nine of ten, but about one magnetic run in fifty ended in another state."}, "notes": ["A learned potential took the relaxation's first steps, and DFT finished it. No distortion of lower symmetry was looked for, except any that an order of spins or orbitals brings, so the crystal may be unstable against one.", "The values with spin–orbit coupling rest on a further run, with no atom moved and the spins started along c. All the others leave it out.", "The hull is built from a list of measured and predicted phases of these elements, in the same method. Most of those were relaxed by a learned potential and then loosely by DFT, which in a few left the potential's cell as it was.", "In our tests the cohesive energies of 22 transition metals missed by 0.4 eV per atom on average, and a compound carries its elements' errors in proportion.", "The states at the Fermi level are averaged over about 0.1 eV.", "A label such as Fe1 counts that element's sites, in the structure's order.", "The formation energy is relative to ferromagnetic bcc Fe, fcc Au and fcc Al.", "Our list of phases has no other structure of this formula, so none was compared.", "r²SCAN puts the magnetic metals Cr, Fe and Co too low in energy beside many of their compounds, so one that has been made can seem unstable, most of all where that element is among its competing phases. In our tests, the formation energies of CoSb, Co₂P, Zr₂Co, HfCo₂, FeGe, FeSi and Cr₃Si lay about 0.1 to 0.2 eV per atom above measured ones, but those of Pt's alloys with Cr or Fe (CrPt₃, FePt, FePt₃ and Fe₃Pt) lay about as far below.", "r²SCAN can give a metal moments that are too large, or that the real one lacks, and can choose the wrong order."], "values": {"formation_energy_eV_per_atom": -0.224, "energy_above_hull_meV_per_atom": 87, "cohesive_energy_eV_per_atom": 4.23, "band_gap_eV": 0.0, "states_at_fermi_level_per_eV_per_atom": 0.41, "unenhanced_sommerfeld_coefficient_mJ_per_K2_per_mol_of_atoms": 0.97, "density_g_per_cm3": 7.1, "volume_Å3_per_atom": 12.99, "magnetic_order": "antiferromagnetic", "kind_of_order_is_decided_in_this_method": true, "net_moment_μB_per_formula_unit": 0.0, "formation_energy_with_spin_orbit_eV_per_atom": -0.229, "band_gap_with_spin_orbit_eV": 0.0, "states_at_fermi_level_with_spin_orbit_per_eV_per_atom": 0.41, "dimensions_of_bonding": 3, "is_polar": false, "nearest_neighbours_Å": {"Fe–Al": 2.49, "Au–Al": 2.75}, "neighbours": {"Fe1": "8 Al (4 at 2.49 and 4 at 2.53 Å), 5 Fe (1 at 2.85 and 4 at 3.00 Å) and 1 Au at 3.06 Å", "Fe2": "8 Al (4 at 2.49 and 4 at 2.58 Å) and 2 Fe at 2.61 and 2.85 Å", "Au": "8 Al at 2.75 Å, 4 Au at 3.00 Å and 2 Fe at 3.06 Å", "Al1": "8 Fe at 2.49 Å and 2 Al at 2.78 Å", "Al2": "4 Fe at 2.49 Å, 5 Al (1 at 2.69 and 4 at 3.00 Å) and 4 Au at 2.75 Å", "Al3": "8 Fe (4 at 2.53 and 4 at 2.58 Å) and 6 Al (1 at 2.69, 1 at 2.78 and 4 at 3.00 Å)"}, "lowest_mixture_of_other_formulas": [{"formula": "Fe2Al", "space_group": "P-3m1", "share_of_atoms": 0.42, "formation_energy_eV_per_atom": -0.227, "structure_is_from": "Alexandria"}, {"formula": "AuAl2", "space_group": "Fm-3m", "share_of_atoms": 0.3, "formation_energy_eV_per_atom": -0.483, "structure_is_from": "the Materials Project"}, {"formula": "Fe3Al4", "space_group": "C2/m", "share_of_atoms": 0.28, "formation_energy_eV_per_atom": -0.251, "structure_is_by_analogy": true}], "energy_above_that_mixture_meV_per_atom": 87}, "structure": {"cell": {"a": 3, "c": 14.44}, "sites": [["Fe", "2g", 0, 0, 0.2119], ["Fe", "2g", 0, 0, 0.4095], ["Au", "1a", 0, 0, 0], ["Al", "1d", 0.5, 0.5, 0.5], ["Al", "2h", 0.5, 0.5, 0.1211], ["Al", "2h", 0.5, 0.5, 0.3075]], "relaxed_in": "r²SCAN", "before_relaxation": {"source": "a calculated one from the Alexandria database", "space_group": "P4/mmm", "cell": {"a": 2.903, "c": 15.111}, "sites": [["Fe", "2g", 0, 0, 0.2168], ["Fe", "2g", 0, 0, 0.4069], ["Au", "1a", 0, 0, 0], ["Al", "1d", 0.5, 0.5, 0.5], ["Al", "2h", 0.5, 0.5, 0.1284], ["Al", "2h", 0.5, 0.5, 0.311]]}}, "run_times": {"relaxation_and_ground_state": ["The learned potential PET-OMat, first guess at the structure, which DFT may not use (10 atoms): 6 s on 4 vCPUs (AMD EPYC).", "r²SCAN single point, 23 runs (10 atoms): from 9 s (324 k-points, light settings) to 27 s (676 k-points, spin-polarised) on 4 vCPUs (AMD EPYC), summing to 6.6 min.", "r²SCAN single point, 21 runs (20 atoms, spin-polarised): from 8 s (196 k-points, light settings) to 37 s (200 k-points, light settings) on 16 vCPUs (AMD EPYC), summing to 5.7 min.", "r²SCAN relaxation, 8 runs (spin-polarised): from 16 s (10 atoms, 324 k-points, 9 steps) to 47 s (20 atoms, 144 k-points, 7 steps) on 16 vCPUs (AMD EPYC), summing to 3.4 min.", "r²SCAN single point, 5 runs (20 atoms, spin-polarised, light settings): from 12 s (196 k-points) to 15 s (200 k-points) on 16 vCPUs (AMD EPYC), summing to 69 s.", "r²SCAN single point with band energies (20 atoms, 392 k-points, bands at 103 k-points, spin-polarised): 40 s on 16 vCPUs (AMD EPYC).", "r²SCAN single point with density of states (20 atoms, 98 k-points, 784-point k-mesh for the density of states, spin-polarised): 24 s on 16 vCPUs (AMD EPYC).", "r²SCAN+SOC single point with density of states (20 atoms, 98 k-points, 784-point k-mesh for the density of states): 75 s on 16 vCPUs (AMD EPYC).", "Together these used 3.8 vCPU-hours."]}}